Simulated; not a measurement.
{"formula": "MgTe", "space_group": "R-3m", "property": "effective masses", "method": {"name": "r²SCAN+rVV10 without spin–orbit coupling or phonons, as the bare bands' conductivity masses, averaged over each edge's carriers at 300 K", "program": "The DFT code and BoltzTraP2 26.3.1", "known_error": "In our tests against HSE06 with spin–orbit coupling, r²SCAN's mean masses were 8% off for the electrons of 12 semiconductors and 13% off for the holes of nine, which were mostly too light."}, "notes": ["A carrier's mass is the harmonic mean over directions.", "The distance to the next band is the least at one k-point, among the states within 0.1 eV of the edge.", "Spin–orbit coupling on its heavy atoms can change the masses markedly.", "Coordinates of k are in the reciprocal axes of the conventional cell.", "The remaining notes are on the crystal's structure and ground state.", "The gap in r²SCAN+rVV10 is typically 20 to 30% too narrow, by our tests.", "With spin–orbit coupling a gap in r²SCAN+rVV10 is usually too narrow, so it needn't be nearer the real one than the gap without."], "caution": "The crystal's structure or ground state is in some doubt; see the notes after the results.", "values": {"electron_mass_mₑ": 0.39, "electron_masses_by_direction_mₑ": {"in the ab plane": 0.32, "along c": 0.69}, "electron_density_of_states_mass_mₑ": 0.92, "effective_density_of_conduction_states_at_300_K_per_cm3": 2.2e+19, "conduction_bottom_at": "zone-boundary point k = (0, 0.5, 1)", "distance_to_the_next_conduction_band_eV": 1.01, "hole_mass_mₑ": 0.62, "hole_masses_by_direction_mₑ": {"in the ab plane": 2.0, "along c": 0.26}, "hole_density_of_states_mass_mₑ": 1.1, "effective_density_of_valence_states_at_300_K_per_cm3": 2.7e+19, "valence_top_at": "Γ", "distance_to_the_next_valence_band_eV": 0.49}, "structure": {"cell": {"a": 4.633, "c": 21.359}, "sites": [["Mg", "6c", 0, 0, 0.1173], ["Te", "6c", 0, 0, 0.2526]], "relaxed_in": "r²SCAN+rVV10", "starting_structure": "a calculated one from the Alexandria database"}, "ground_state": {"method": "r²SCAN+rVV10", "program": "dft", "energy_above_hull_meV_per_atom": 71, "magnetic_order": "none"}, "notes_on_the_results": {"notes": ["The remaining notes are on the crystal's structure and ground state.", "The crystal's relaxation began in space group P-3m1 with 12 atoms in the primitive cell, and ended within 0.03 Å of the higher symmetry of space group R-3m.", "The crystal lies 71 meV per atom above another structure of this formula, a measured one (COD 1538744) in space group P6_3mc."]}, "run_times": {"this_property": ["r²SCAN+rVV10 single point with band energies, 4 runs (4 atoms, 108 k-points): from 5 s (bands at 48 k-points) to 10 s (bands at 199 k-points) on 4 vCPUs (AMD EPYC), summing to 31 s.", "r²SCAN+rVV10 single point with band energies, 2 runs (4 atoms, 108 k-points, bands at 320 k-points): 4 to 7 s each on 16 vCPUs (AMD EPYC).", "BoltzTraP2, band interpolation and Boltzmann transport (4 atoms, 3 bands, 727 irreducible k-points): 29 s on 4 vCPUs (AMD EPYC).", "Together these used 6.9 vCPU-minutes."]}}